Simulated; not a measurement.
{"formula": "C8H18Cl2N6O4Pt", "space_group": "P-1", "property": "relaxed structure and formation energy", "method": {"name": "r²SCAN+rVV10", "program": "dft", "known_error": "On molecular and organic crystals with hydrogen in our tests, none with a Hubbard U, it put 14 formation energies 0.1 eV per atom below their measured enthalpies, and made volumes 5% too small, on average. Its competing phases and elements may have used any of our builds. Put on one zero, their energies agreed within 0.13 meV per atom in nine of ten, but about one magnetic run in fifty ended in another state."}, "notes": ["The values with spin–orbit coupling rest on a further run, with no atom moved. All the others leave it out.", "The hull is built from a list of measured and predicted phases of these elements, in the same method. Most of those were relaxed by a learned potential and then loosely by DFT, which in a few left the potential's cell as it was.", "In our tests the cohesive energies of 22 transition metals missed by 0.4 eV per atom on average, and a compound carries its elements' errors in proportion.", "The formation energy leaves out zero-point energy, which matters with so much hydrogen, and in our tests those of compounds rich in N–H bonds lay 0.06 to 0.19 eV per atom below their measured enthalpies.", "The cohesive energy is relative to free atoms, and not to free molecules.", "An organic compound can lie far above the hull and still keep, since its bonds change only over high barriers.", "The groups are judged by their atoms' distances, and leave out bonds to metals.", "A label such as C1 counts that element's sites, in the structure's order.", "The formation energy is relative to fcc Pt, graphite, O₂ molecules, N₂ molecules, H₂ molecules and Cl₂ molecules.", "Our list of phases has no other structure of this formula, so none was compared.", "In a crystal of molecules, the gap in r²SCAN+rVV10 was typically 35 to 45% narrower than by G₀W₀ in our tests.", "With spin–orbit coupling a gap in r²SCAN+rVV10 is usually too narrow, so it needn't be nearer the real one than the gap without."], "structure": {"cell": {"a": 6.866, "b": 6.919, "c": 8.932, "alpha": 74.18, "beta": 73.01, "gamma": 63.19}, "sites": [["Pt", "1a", 0, 0, 0], ["C", "2i", 0.1263, 0.3016, 0.7105], ["C", "2i", 0.2635, 0.9394, 0.4299], ["C", "2i", 0.3277, 0.3156, 0.589], ["C", "2i", 0.4239, 0.0135, 0.7773], ["O", "2i", 0.0665, 0.5654, 0.2919], ["O", "2i", 0.4433, 0.6338, 0.1659], ["N", "2i", 0.1972, 0.1172, 0.82], ["N", "2i", 0.4545, 0.1624, 0.1364], ["N", "2i", 0.5038, 0.1099, 0.6367], ["H", "2i", 0.1659, 0.1162, 0.4069], ["H", "2i", 0.2012, 0.8568, 0.3787], ["H", "2i", 0.244, 0.8853, 0.5582], ["H", "2i", 0.3066, 0.3363, 0.4683], ["H", "2i", 0.3541, 0.4553, 0.6008], ["H", "2i", 0.2859, 0.2191, 0.1639], ["H", "2i", 0.3076, 0.6063, 0.1957], ["H", "2i", 0.4312, 0.5072, 0.8432], ["H", "2i", 0.4768, 0.7772, 0.9756], ["Cl", "2i", 0.075, 0.7309, 0.8612]], "relaxed_in": "r²SCAN+rVV10", "before_relaxation": {"source": "a measured one from the Crystallography Open Database", "space_group": "P-1", "cell": {"a": 6.994, "b": 7.313, "c": 9.057, "alpha": 74.81, "beta": 72.37, "gamma": 62.4}, "sites": [["Pt", "1a", 0, 0, 0], ["C", "2i", 0.1065, 0.297, 0.719], ["C", "2i", 0.287, 0.9108, 0.4291], ["C", "2i", 0.2997, 0.3222, 0.5989], ["C", "2i", 0.4091, 0.0291, 0.7738], ["O", "2i", 0.087, 0.5811, 0.2777], ["O", "2i", 0.4703, 0.6321, 0.1445], ["N", "2i", 0.1844, 0.1187, 0.8204], ["N", "2i", 0.4641, 0.1382, 0.1485], ["N", "2i", 0.482, 0.1296, 0.6401], ["H", "2i", 0.1984, 0.0586, 0.4191], ["H", "2i", 0.2384, 0.8479, 0.3757], ["H", "2i", 0.2722, 0.8526, 0.5378], ["H", "2i", 0.2848, 0.3346, 0.4933], ["H", "2i", 0.3163, 0.4427, 0.6088], ["H", "2i", 0.3234, 0.1905, 0.1831], ["H", "2i", 0.3535, 0.6127, 0.1717], ["H", "2i", 0.4361, 0.4786, 0.8695], ["H", "2i", 0.4789, 0.8038, 0.9374], ["Cl", "2i", 0.0609, 0.7574, 0.8537]]}}, "values": {"formation_energy_eV_per_atom": -0.458, "energy_above_hull_meV_per_atom": 141, "cohesive_energy_eV_per_atom": 4.37, "band_gap_eV": 3.27, "gap_is_direct": false, "least_direct_gap_eV": 3.33, "density_g_per_cm3": 2.46, "volume_Å3_per_atom": 9.16, "magnetic_order": "none", "formation_energy_with_spin_orbit_eV_per_atom": -0.457, "band_gap_with_spin_orbit_eV": 3.14, "least_direct_gap_with_spin_orbit_eV": 3.19, "covalent_groups_of_non_metals_per_formula_unit": {"C4H7N3O": 2, "H2O": 2}, "dimensions_of_bonding": 0, "is_polar": false, "nearest_neighbours_Å": {"O–H": 0.97, "N–H": 1.02, "C–H": 1.09, "C–O": 1.23, "C–N": 1.31, "Pt–N": 2.02, "H–Cl": 2.21}, "neighbours": {"Pt": "2 N at 2.02 Å (180° apart) and 2 Cl at 2.30 Å [PtN₂Cl₂ square]", "C1": "1 O at 1.23 Å, 1 N at 1.36 Å and 1 C at 1.51 Å", "C2": "3 H at 1.09 Å and 1 N at 1.44 Å", "C3": "2 H at 1.09 and 1.10 Å (109° apart), 1 N at 1.44 Å and 1 C at 1.51 Å (N–C–C 102°)", "C4": "3 N (1 at 1.31, 1 at 1.34 and 1 at 1.37 Å)", "O1": "1 C at 1.23 Å", "O2": "2 H at 0.97 and 0.98 Å (107° apart)", "N1": "2 C at 1.36 and 1.37 Å (108° apart) and 1 Pt at 2.02 Å", "N2": "2 H at 1.02 and 1.04 Å (117° apart) and 1 C at 1.31 Å", "N3": "3 C (1 at 1.34 and 2 at 1.44 Å)", "H1, H2, H3, H4 and H5": "1 C at 1.09 to 1.10 Å", "H6": "1 N at 1.02 Å, facing 1 Cl at 2.41 Å (N–H···Cl 155°)", "H7": "1 O at 0.98 Å, facing 1 O at 1.74 Å (O–H···O 167°)", "H8": "1 O at 0.97 Å, facing 1 Cl at 2.21 Å (O–H···Cl 154°)", "H9": "1 N at 1.04 Å, facing 1 O at 1.73 Å (N–H···O 163°)", "Cl": "1 H at 2.21 Å (bonded to another atom) and 1 Pt at 2.30 Å"}, "lowest_mixture_of_other_formulas": [{"formula": "NH4CH2O2N", "space_group": "Ibam", "share_of_atoms": 0.353, "formation_energy_eV_per_atom": -0.731, "structure_is_from": "the Materials Project"}, {"formula": "NH4Cl", "space_group": "P-43m", "share_of_atoms": 0.308, "formation_energy_eV_per_atom": -0.706, "structure_is_from": "the Materials Project"}, {"formula": "C", "share_of_atoms": 0.16}, {"formula": "NH4HCO3", "space_group": "Pccn", "share_of_atoms": 0.128, "formation_energy_eV_per_atom": -0.965, "structure_is_from": "the Materials Project"}, {"formula": "N2", "space_group": "P4_2/mnm", "share_of_atoms": 0.026, "formation_energy_eV_per_atom": -0.047, "structure_is_from": "the Materials Project"}, {"formula": "Pt", "share_of_atoms": 0.026}], "energy_above_that_mixture_meV_per_atom": 141}, "measured": ["Measured at an unlisted temperature: a = 6.994 Å, b = 7.313 Å, c = 9.057 Å, α = 74.81°, β = 72.37° and γ = 62.40° (Acta Crystallographica C, 1996; COD 2005494). The relaxed volume is 7.7% smaller. In the measured cell, the relaxed fractional coordinates put every atom but H within 0.23 Å of its measured place, and every H within 0.38 Å. A measured place of H is often rough, above all where it was found with X-rays, which hardly see H and put it too near the atom that it is bonded to.", "Measured: volume 9.93 Å³/atom (293 K, diffraction)."], "notes_on_the_results": {"notes": ["DFT reaches this structure both by itself and after a learned potential has taken the relaxation's first steps. No distortion of lower symmetry was looked for, except any that an order of spins or orbitals brings, so the crystal may be unstable against one.", "Its volume ends 8% smaller than in the measured structure from which it began. The calculation leaves out thermal and zero-point expansion.", "The strongest bonds, judged by their lengths, form separate PtC₈O₂N₆H₁₄Cl₂ and H₂O groups, and the shortest contact between those is O–H at 1.73 Å. Between atoms other than H it is O–O at 2.70 Å.", "No moments survive from a start with parallel spins.", "The band gap is indirect, from the zone-boundary point k = (0, 0.5, 0.5) to Γ. The least direct gap lies at the zone-boundary point k = (0.5, 0.5, 0). Here k is in the reciprocal axes of the conventional cell."]}, "run_times": {"relaxation_and_ground_state": ["The learned potential PET-MAD, first guess at the structure, which DFT may not use (39 atoms): 26 s on 4 vCPUs (AMD EPYC).", "r²SCAN+rVV10 single point, 3 runs (39 atoms): from 5 s (18 k-points) to 14 s (36 k-points, spin-polarised) on 16 vCPUs (AMD EPYC), summing to 30 s.", "r²SCAN+rVV10 relaxation, 5 runs (39 atoms): from 12 s (32 k-points, 2 steps) to 28 s (36 k-points, 14 steps) on 16 vCPUs (AMD EPYC), summing to 99 s.", "r²SCAN+rVV10 single point with band energies, 2 runs (39 atoms, 32 k-points): 11 s (bands at 36 k-points) and 17 s (bands at 105 k-points) on 16 vCPUs (AMD EPYC).", "r²SCAN+rVV10+SOC single point with band energies, 2 runs (39 atoms, 18 k-points): 18 s (bands at 14 k-points) and 19 s (with a search for the band edges over many further k-points) on 16 vCPUs (AMD EPYC).", "Together these used 53 vCPU-minutes."]}}